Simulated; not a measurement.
{"formula": "CsRb(NO3)2", "space_group": "C2/c", "property": "spin–orbit splittings at the band edges", "method": {"name": "r²SCAN with spin–orbit coupling", "program": "dft", "known_error": "In our tests on 11 semiconductors with no atom heavier than tellurium, r²SCAN's split-off energies were typically 5% under the measured ones (in Carrier and Wei, arXiv:cond-mat/0403409), while its gaps are usually too narrow, and its spin splittings have had only one test against measurement (Sakano et al., arXiv:1205.3005)."}, "notes": ["The bands, and so the gap, were made self-consistent with spin–orbit coupling, with no atom moved.", "The crystal has an inversion, which with time reversal keeps every level twofold, so no band's spins are split.", "Coordinates of k are in the reciprocal axes of the conventional cell.", "The remaining notes are on the crystal's structure and ground state.", "The gap in r²SCAN is typically 20 to 30% too narrow, by our tests."], "values": {"r²SCAN_gap_without_the_coupling_eV": 3.72, "r²SCAN_gap_with_the_coupling_eV": 3.72, "valence_top_at": "zone-boundary point k = (0, 1, 0)", "conduction_bottom_at": "zone-boundary point k = (0, 1, 0)", "valence_spin_splitting_meV": 0, "valence_spin_splitting_coefficient_α_eV_Å": 0, "conduction_spin_splitting_meV": 0, "conduction_spin_splitting_coefficient_α_eV_Å": 0}, "structure": {"cell": {"a": 9.546, "b": 11.449, "c": 7.798, "beta": 110.91}, "sites": [["Cs", "4e", 0, 0.1397, 0.25], ["Rb", "4e", 0, 0.6085, 0.25], ["N", "8f", 0.2395, 0.3804, 0.2788], ["O", "8f", 0.1176, 0.382, 0.1456], ["O", "8f", 0.1886, 0.2131, 0.6749], ["O", "8f", 0.2115, 0.0275, 0.6326]], "relaxed_in": "r²SCAN", "starting_structure": "a calculated one from the Alexandria database"}, "ground_state": {"method": "r²SCAN", "program": "dft", "energy_above_hull_meV_per_atom": 13, "magnetic_order": "none"}, "notes_on_the_results": {"notes": ["Without the coupling, neither edge is a threefold level that lies clear of the other bands, so no split-off energy is given."]}, "run_times": {"this_property": ["r²SCAN+SOC single point with band energies (20 atoms, 3×3×3 k-mesh, with a search for the band edges over many further k-points): 26 s on 16 vCPUs (Intel Xeon)."]}}